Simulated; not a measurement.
{"series": "Capture at the levels of Pd_Sn in rutile SnO₂", "what_changes": "the charge", "about": "These values are gathered from the members' own records, and the series may have further members that aren't given here. A pair of members is compared in the methods that have both. The methods disagree on it if two put it in opposite orders, each by more than any stated margin, and it's otherwise too close to tell if one is within that margin. Signs are counted likewise. A percentage is null where the mean size is within the margin. Agreement between methods doesn't show that they're right.", "quantities": [{"quantity": "the level above the valence band, in eV", "methods_and_checks": ["DFT, in supercells of 120 to 224 sites, with the screened hybrid HSE06, r²SCAN with 1/ε∞ of exact exchange (DD-r²SCAN), the middle-range hybrid HISS and plain r²SCAN. Each has its own band edges and its own curves, along the line between the two charges' minima. A small v is a vacancy. HSE06's levels passed their lab check, missing 55 measured ones, mostly in Si, Ge and GaN, by 0.13 eV on average (10% of the gap), while HISS's and r²SCAN's failed it. HSE06's differences within a host missed by 0.14 eV, nearly their own mean size, its only three in oxides were about 0.4 eV too shallow, and no gate oxide or silicon nitride was checked."], "members": [{"member": "(+1/0)", "HSE06": 0.25, "DD-r²SCAN": 0.85}, {"member": "(0/-1)", "note": "It's outside the gap in r²SCAN.", "HSE06": 2.8, "DD-r²SCAN": 3.16, "HISS": 3.14, "r²SCAN": 2.16}]}, {"quantity": "the mean of the two charges' relaxation energies, in eV", "methods_and_checks": ["DFT, in supercells of 120 to 224 sites, with the screened hybrid HSE06, r²SCAN with 1/ε∞ of exact exchange (DD-r²SCAN), the middle-range hybrid HISS and plain r²SCAN. Each has its own band edges and its own curves, along the line between the two charges' minima. A small v is a vacancy. These missed their lab check: 20 in HSE06, mostly in GaN, were too large by 0.17 eV on average (53% of their mean), as an offset and not a factor, though changes within a host were good to 28%."], "members": [{"member": "(+1/0)", "DD-r²SCAN": 1.02, "HISS": 1.14}, {"member": "(0/-1)", "note": "HSE06's and r²SCAN's rest on an extended curve.", "HSE06": 1.08, "DD-r²SCAN": 1.14, "HISS": 1.22, "r²SCAN": 0.92}]}, {"quantity": "the classical barrier to capturing an electron, in eV, where the level is in the gap and the curves give one under 2.5", "methods_and_checks": ["DFT, in supercells of 120 to 224 sites, with the screened hybrid HSE06, r²SCAN with 1/ε∞ of exact exchange (DD-r²SCAN), the middle-range hybrid HISS and plain r²SCAN. Each has its own band edges and its own curves, along the line between the two charges' minima. A small v is a vacancy. These missed their lab check: half of 16 in HSE06 were 0.12 to 2.3 eV where the measured activation energy is under 0.09, so a high one doesn't show that the real capture is slow."], "members": [{"member": "(+1/0)"}, {"member": "(0/-1)", "note": "DD-r²SCAN's and HISS's rest on an extended curve.", "DD-r²SCAN": 0.02, "HISS": 0.02}]}, {"quantity": "the classical barrier to capturing a hole, in eV, where the level is in the gap and the curves give one under 2.5", "methods_and_checks": ["DFT, in supercells of 120 to 224 sites, with the screened hybrid HSE06, r²SCAN with 1/ε∞ of exact exchange (DD-r²SCAN), the middle-range hybrid HISS and plain r²SCAN. Each has its own band edges and its own curves, along the line between the two charges' minima. A small v is a vacancy. These missed their lab check: half of 16 in HSE06 were 0.12 to 2.3 eV where the measured activation energy is under 0.09, so a high one doesn't show that the real capture is slow."], "members": [{"member": "(+1/0)", "note": "DD-r²SCAN's rests on an extended curve.", "DD-r²SCAN": 0.01, "HISS": 0.02}, {"member": "(0/-1)"}]}]}